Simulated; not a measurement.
{"formula": "Bi2S3", "space_group": "R-3m", "property": "relaxed structure and formation energy", "method": {"name": "r²SCAN+rVV10", "program": "dft", "known_error": "On layered crystals in our tests, it missed measured formation enthalpies by 0.08 eV per atom and volumes by 1.9% on average. Its competing phases and elements may have used one too. Put on one zero, their energies agreed within 0.13 meV per atom in nine of ten, but about one magnetic run in fifty ended in another state."}, "notes": ["A learned potential took the relaxation's first steps, and DFT finished it. No distortion of lower symmetry was looked for, except any that an order of spins or orbitals brings, so the crystal may be unstable against one.", "The values with spin–orbit coupling rest on a further run, with no atom moved. All the others leave it out. In our tests on four compounds of Pb, formation energies lay 0.12 eV per atom below measured enthalpies on average without the coupling, and 0.03 below with it.", "The hull is built from a list of measured and predicted phases of these elements, in the same method. Most of those were relaxed by a learned potential and then loosely by DFT, which in a few left the potential's cell as it was.", "Without spin–orbit coupling, which lowers free atoms of Tl, Pb, Bi and Po, the cohesive energy is too high.", "A label such as S1 counts that element's sites, in the structure's order.", "The formation energy is relative to rhombohedral Bi and orthorhombic S₈.", "Its two gaps alone don't show whether spin–orbit coupling has inverted the bands.", "Without spin–orbit coupling, the gap in r²SCAN+rVV10 of a compound of Pb, Bi or Po can be far wider than the real one, as it is in PbTe and Bi₂Te₃.", "With spin–orbit coupling a gap in r²SCAN+rVV10 is usually too narrow, unless the bands are inverted, so it needn't be nearer the real one than the gap without."], "values": {"formation_energy_eV_per_atom": -0.42, "energy_above_hull_meV_per_atom": 33, "cohesive_energy_eV_per_atom": 3.29, "band_gap_eV": 0.98, "gap_is_direct": true, "least_direct_gap_eV": 0.98, "density_g_per_cm3": 6.52, "volume_Å3_per_atom": 26.17, "magnetic_order": "none", "formation_energy_with_spin_orbit_eV_per_atom": -0.294, "band_gap_with_spin_orbit_eV": 0.37, "least_direct_gap_with_spin_orbit_eV": 0.37, "dimensions_of_bonding": 2, "is_polar": false, "nearest_neighbours_Å": {"Bi–S": 2.73}, "neighbours": {"Bi": "6 S (3 at 2.73 and 3 at 2.98 Å) [BiS₆ octahedron, angles 85 to 95°]", "S1": "6 Bi at 2.98 Å", "S2": "3 Bi at 2.73 Å"}, "lowest_mixture_of_other_formulas": [{"formula": "Bi5S7", "space_group": "C2/m", "share_of_atoms": 0.8, "formation_energy_eV_per_atom": -0.372, "structure_is_from": "Alexandria"}, {"formula": "BiS2", "space_group": "C2/m", "share_of_atoms": 0.2, "formation_energy_eV_per_atom": -0.367, "structure_is_from": "the Materials Project"}], "energy_above_that_mixture_meV_per_atom": -50}, "measured": ["Measured on Bi2S3 (Pnma): band gap 1.3 eV (direct).", "Measured on Bi2S3 (phase not stated): band gap 1.3 eV (direct, approximate).", "Measured on Bi2S3 (orthorhombic, Pnma): band gap 1.3 eV.", "Measured on Bi2S3 (Pnma): cohesive energy 1393.7 kJ/mol (298 K, enthalpy of atomisation at 298.15 K).", "Measured on Bi2S3 (Pnma): cohesive energy 2.89 eV per atom (heats of formation).", "Measured on Bi2S3 (Pnma): cohesive energy 1393.7 kJ/mol (298.15 K, enthalpy of atomisation at 298 K).", "Measured on Bi2S3 (bismuthinite, Pnma): density 6.78 g/cm³.", "Measured on Bi2S3 (bismuthinite, Pnma): density 6.8 g/cm³ (specific gravity of mineral).", "Measured on Bi2S3 (bismuthinite, Pnma): formation enthalpy -143.1 kJ/mol.", "Measured on Bi2S3 (Pnma): formation enthalpy -143 kJ/mol (298 K).", "Measured on Bi2S3 (Pnma): formation enthalpy -143.1 kJ/mol (298 K, tabulated standard enthalpy of formation).", "Measured on Bi2S3 (Pnma): smallest direct gap 1.7 eV (electrodeposited film).", "Measured on Bi2S3 (Pnma): volume 25.11 Å³/atom (diffraction).", "Measured on Bi2S3 (Pnma): volume 25.36 Å³/atom (diffraction)."], "structure": {"cell": {"a": 4.017, "c": 28.092}, "sites": [["Bi", "6c", 0, 0, 0.3997], ["S", "3a", 0, 0, 0], ["S", "6c", 0, 0, 0.216]], "relaxed_in": "r²SCAN+rVV10", "before_relaxation": {"source": "a guess, made by putting other elements into another crystal's structure, and relaxing or resizing it with learned potentials", "space_group": "R-3m", "cell": {"a": 4.033, "c": 28.814}, "sites": [["Bi", "6c", 0, 0, 0.3987], ["S", "3a", 0, 0, 0], ["S", "6c", 0, 0, 0.2187]]}}, "notes_on_the_results": {"notes": ["Through its 6 S, Bi shares edges with 9 Bi, and corners with 3 Bi (Bi–S–Bi 180°).", "The strongest bonds, judged by their lengths, form layers, and the shortest contact between those is S–S at 3.62 Å.", "The crystal lies 33 meV per atom above another structure of this formula, a measured one (COD 9003474) in space group Pnma. That structure has a formation energy of −0.454 eV per atom and 25.0 Å³ per atom, and is listed with 20 atoms in its primitive cell. On its own mesh of k-points, that structure's gap is 1.6 eV in r²SCAN+rVV10.", "The relaxed crystal is itself among the listed phases, one built by analogy with a form of Bi₂Se₃.", "No moments survive from a start with parallel spins.", "The band gap is direct, at Γ."]}, "run_times": {"relaxation_and_ground_state": ["The learned potential PET-MAD, first guess at the structure, which DFT may not use (5 atoms): 10 s on 4 vCPUs (AMD EPYC).", "r²SCAN+rVV10 single point, 2 runs (5 atoms, 100 k-points): 5 s and 6 s (spin-polarised) on 4 vCPUs (AMD EPYC).", "r²SCAN+rVV10 relaxation, 2 runs (5 atoms): 8 s (100 k-points, 7 steps) and 8 s (147 k-points, 5 steps) on 4 vCPUs.", "r²SCAN+rVV10 relaxation (5 atoms, 392 k-points, 5 steps): 5 s on 16 vCPUs (AMD EPYC).", "r²SCAN+rVV10 single point with band energies, 2 runs (5 atoms, 242 k-points): 5 s (bands at 7 k-points) and 9 s (bands at 104 k-points) on 4 vCPUs (AMD EPYC).", "r²SCAN+rVV10+SOC single point with band energies (5 atoms, 100 k-points, bands at 9 k-points): 7 s on 4 vCPUs (AMD EPYC).", "r²SCAN+rVV10+SOC single point with band energies (5 atoms, 100 k-points, with a search for the band edges over many further k-points): 4 s on 16 vCPUs (AMD EPYC).", "Together these used 6.3 vCPU-minutes."]}}